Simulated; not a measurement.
{"material": "amorphous Ti₀.₆Ba₀.₄O₁.₆ on 4H-SiC", "family": "amorphous insulators on GaN and silicon carbide", "design": {"channel": "4H-SiC", "host": "Ti", "guest": "Ba", "share": 0.4, "nitrogen": 0}, "what": "one periodic stack of amorphous Ti₀.₆Ba₀.₄O₁.₆ and 4H-SiC(0001), with two interfaces", "formula": "Ba14Ti21C120H24O68Si120", "method": "Quenched from the melt with the learned potential PET-MAD, and partly relaxed in r²SCAN with the channel's inner planes held. The barriers use this stack's line-up, HSE06 edges for the channel, and dielectric-dependent PBE0 edges for the vibrating glass. The channel is two mirrored halves, whose backs are capped with hydrogen and face each other across a gap.", "check_against_measurements": {"summary": "Barriers for holes were compared with 18 photoemission values from three groups, mostly of simple oxides on GaN. A change of insulator within one group's values was 0.63 eV off, against 1.03 eV for predicting no change, but among the metal oxides alone it was hardly better than predicting no change. Barriers for electrons failed the same check (1.6 eV off, no better than no change), and oxynitrides, the interface's own dipole and the other properties are unchecked.", "properties": {"barrier for holes": {"bar": "missed, with an error in a change of 0.63 eV, where 0.5 was allowed and predicting no change gives 1.03", "least_change_taken_as_resolved": "0.65 eV"}}, "failed": {"barrier for electrons": "an error in a change of 1.63 eV, against a bar of 0.50 and 1.60 for predicting no change"}}, "known_limit": "Against 12 measured cases on GaN and SiC, ten of this method's conduction edges were within about 0.8 eV, as often high as low. MgO's was about 3 eV too low, and that of an oxide of Al and Ti 1.5 eV too high. So a change in the barrier for electrons between insulators was no better than predicting none.", "caveats": ["By our own rule, a cell is partly crystallised if its cations' strongest Bragg peak is over half a perfect crystal's. Glassy ones have 0.15 to 0.4 of it, and some lie between.", "The hybrid's gaps of these glasses can miss those of real films by about 2 eV either way. Silica's is 9.9 eV against a measured 8.9 (Afanas'ev and Stesmans, 2000), and MgO's barriers on GaN are 2.3 eV for holes and 0.1 for electrons, against a measured 1.2 and 2.8 (Supardan and colleagues, 2019)."], "quench_ps": 13.8, "partly_crystallised": false, "strongest_bragg_peak_of_the_cations": 0.23, "barriers_ev": {"electrons": 0.497, "holes": 2.075}, "r2scan_gap_at_one_k_point_ev": 2.14, "largest_force_left_ev_angstrom": 0.198, "structure_from_learned_potential": {"lattice_angstrom": [[9.228, 5.328, 0.0], [-9.228, 5.328, 0.0], [0.0, 0.0, 46.914]], "sites_fractional": [["Si", 1.0, 0.5019, 0.5833], ["Si", 0.1695, 0.8337, 0.5862], ["Si", 0.0033, 0.0031, 0.5836], ["Si", 0.1702, 0.3344, 0.5835], ["Si", 0.3351, 0.6659, 0.5831], ["Si", 0.3366, 0.1687, 0.5856], ["Si", 0.503, 0.5021, 0.5839], ["Si", 0.6655, 0.8357, 0.5835], ["Si", 0.4957, 0.9957, 0.5854], ["Si", 0.6631, 0.3325, 0.586], ["Si", 0.8338, 0.6687, 0.5841], ["Si", 0.8332, 0.1673, 0.5836], ["C", 0.1674, 0.6676, 0.5709], ["C", 0.3327, 0.0007, 0.5717], ["C", 0.1698, 0.1678, 0.5712], ["C", 0.3354, 0.5001, 0.5705], ["C", 0.5001, 0.8338, 0.5702], ["C", 0.5002, 0.3339, 0.5707], ["C", 0.6681, 0.6695, 0.5707], ["C", 0.8348, 0.0017, 0.5706], ["C", 0.6645, 0.1654, 0.572], ["C", 0.8315, 0.5001, 0.5717], ["C", 0.0028, 0.8344, 0.5715], ["C", 0.0013, 0.3344, 0.5706], ["Si", 0.1667, 0.6672, 0.5306], ["Si", 0.3331, 0.0002, 0.5311], ["Si", 0.1675, 0.1668, 0.5306], ["Si", 0.3337, 0.4999, 0.5303], ["Si", 0.5, 0.8337, 0.5303], ["Si", 0.4999, 0.333, 0.5307], ["Si", 0.6668, 0.667, 0.5304], ["Si", 0.8335, 0.0003, 0.5303], ["Si", 0.6657, 0.1663, 0.5311], ["Si", 0.8325, 0.4999, 0.5308], ["Si", 0.0009, 0.8335, 0.5308], ["Si", 0.0002, 0.3335, 0.5303], ["C", 0.1667, 0.5, 0.5172], ["C", 0.3333, 0.8333, 0.5172], ["C", 0.1667, 1.0, 0.5172], ["C", 0.3333, 0.3333, 0.5172], ["C", 0.5, 0.6667, 0.5172], ["C", 0.5, 0.1667, 0.5172], ["C", 0.6667, 0.5, 0.5172], ["C", 0.8333, 0.8333, 0.5172], ["C", 0.6667, 1.0, 0.5172], ["C", 0.8333, 0.3333, 0.5172], ["C", 0.0, 0.6667, 0.5172], ["C", 0.0, 0.1667, 0.5172], ["Si", 0.1667, 0.5, 0.4768], ["Si", 0.3333, 0.8333, 0.4768], ["Si", 0.1667, 1.0, 0.4768], ["Si", 0.3333, 0.3333, 0.4768], ["Si", 0.5, 0.6667, 0.4768], ["Si", 0.5, 0.1667, 0.4768], ["Si", 0.6667, 0.5, 0.4768], ["Si", 0.8333, 0.8333, 0.4768], ["Si", 0.6667, 1.0, 0.4768], ["Si", 0.8333, 0.3333, 0.4768], ["Si", 0.0, 0.6667, 0.4768], ["Si", 0.0, 0.1667, 0.4768], ["C", 0.1667, 0.6667, 0.4634], ["C", 0.3333, 0.0, 0.4634], ["C", 0.1667, 0.1667, 0.4634], ["C", 0.3333, 0.5, 0.4634], ["C", 0.5, 0.8333, 0.4634], ["C", 0.5, 0.3333, 0.4634], ["C", 0.6667, 0.6667, 0.4634], ["C", 0.8333, 0.0, 0.4634], ["C", 0.6667, 0.1667, 0.4634], ["C", 0.8333, 0.5, 0.4634], ["C", 0.0, 0.8333, 0.4634], ["C", 0.0, 0.3333, 0.4634], ["Si", 0.1667, 0.6667, 0.4231], ["Si", 0.3333, 0.0, 0.4231], ["Si", 0.1667, 0.1667, 0.4231], ["Si", 0.3333, 0.5, 0.4231], ["Si", 0.5, 0.8333, 0.4231], ["Si", 0.5, 0.3333, 0.4231], ["Si", 0.6667, 0.6667, 0.4231], ["Si", 0.8333, 0.0, 0.4231], ["Si", 0.6667, 0.1667, 0.4231], ["Si", 0.8333, 0.5, 0.4231], ["Si", 0.0, 0.8333, 0.4231], ["Si", 0.0, 0.3333, 0.4231], ["C", 1.0, 0.5, 0.4098], ["C", 0.1667, 0.8333, 0.4098], ["C", 0.0, 0.0, 0.4098], ["C", 0.1667, 0.3333, 0.4098], ["C", 0.3333, 0.6667, 0.4098], ["C", 0.3333, 0.1667, 0.4098], ["C", 0.5, 0.5, 0.4098], ["C", 0.6667, 0.8333, 0.4098], ["C", 0.5, 1.0, 0.4098], ["C", 0.6667, 0.3333, 0.4098], ["C", 0.8333, 0.6667, 0.4098], ["C", 0.8333, 0.1667, 0.4098], ["Si", 1.0, 0.5, 0.3695], ["Si", 0.1667, 0.8333, 0.3695], ["Si", 0.0, 0.0, 0.3695], ["Si", 0.1667, 0.3333, 0.3695], ["Si", 0.3333, 0.6667, 0.3695], ["Si", 0.3333, 0.1667, 0.3695], ["Si", 0.5, 0.5, 0.3695], ["Si", 0.6667, 0.8333, 0.3695], ["Si", 0.5, 1.0, 0.3695], ["Si", 0.6667, 0.3333, 0.3695], ["Si", 0.8333, 0.6667, 0.3695], ["Si", 0.8333, 0.1667, 0.3695], ["C", 0.1667, 0.6667, 0.356], ["C", 0.3333, 0.0, 0.356], ["C", 0.1667, 0.1667, 0.356], ["C", 0.3333, 0.5, 0.356], ["C", 0.5, 0.8333, 0.356], ["C", 0.5, 0.3333, 0.356], ["C", 0.6667, 0.6667, 0.356], ["C", 0.8333, 0.0, 0.356], ["C", 0.6667, 0.1667, 0.356], ["C", 0.8333, 0.5, 0.356], ["C", 0.0, 0.8333, 0.356], ["C", 0.0, 0.3333, 0.356], ["H", 0.1667, 0.6667, 0.3332], ["H", 0.3333, 0.0, 0.3332], ["H", 0.1667, 0.1667, 0.3332], ["H", 0.3333, 0.5, 0.3332], ["H", 0.5, 0.8333, 0.3332], ["H", 0.5, 0.3333, 0.3332], ["H", 0.6667, 0.6667, 0.3332], ["H", 0.8333, 0.0, 0.3332], ["H", 0.6667, 0.1667, 0.3332], ["H", 0.8333, 0.5, 0.3332], ["H", 0.0, 0.8333, 0.3332], ["H", 0.0, 0.3333, 0.3332], ["Si", 0.9944, 0.4967, 0.9983], ["Si", 0.1724, 0.8374, 0.9995], ["Si", 0.9988, 0.9989, 0.0008], ["Si", 0.1637, 0.3314, 0.9983], ["Si", 0.3346, 0.6708, 0.9985], ["Si", 0.3316, 0.1676, 0.9992], ["Si", 0.5031, 0.5099, 0.9982], ["Si", 0.6697, 0.837, 0.0016], ["Si", 0.503, 0.0071, 0.001], ["Si", 0.661, 0.3346, 0.0036], ["Si", 0.8346, 0.6627, 0.9984], ["Si", 0.8336, 0.1668, 0.0021], ["C", 0.1649, 0.665, 0.0116], ["C", 0.3351, 0.0028, 0.0139], ["C", 0.1647, 0.1674, 0.0132], ["C", 0.3317, 0.5019, 0.0112], ["C", 0.4996, 0.8356, 0.0133], ["C", 0.4956, 0.3384, 0.0136], ["C", 0.6705, 0.6691, 0.0131], ["C", 0.8346, 0.0013, 0.0148], ["C", 0.6679, 0.1695, 0.0145], ["C", 0.8332, 0.4994, 0.0141], ["C", 0.0012, 0.832, 0.0121], ["C", 0.0009, 0.3354, 0.013], ["Si", 0.1663, 0.666, 0.0529], ["Si", 0.3334, 0.0005, 0.0537], ["Si", 0.1664, 0.1671, 0.0534], ["Si", 0.3329, 0.5001, 0.0528], ["Si", 0.4992, 0.8332, 0.0537], ["Si", 0.4986, 0.3347, 0.0536], ["Si", 0.6675, 0.6664, 0.0534], ["Si", 0.8338, 0.0002, 0.0544], ["Si", 0.6667, 0.1669, 0.0545], ["Si", 0.834, 0.5005, 0.0539], ["Si", 0.0002, 0.8329, 0.0531], ["Si", 0.0007, 0.3342, 0.0535], ["C", 0.1667, 0.5, 0.067], ["C", 0.3333, 0.8333, 0.067], ["C", 0.1667, 1.0, 0.067], ["C", 0.3333, 0.3333, 0.067], ["C", 0.5, 0.6667, 0.067], ["C", 0.5, 0.1667, 0.067], ["C", 0.6667, 0.5, 0.067], ["C", 0.8333, 0.8333, 0.067], ["C", 0.6667, 1.0, 0.067], ["C", 0.8333, 0.3333, 0.067], ["C", 0.0, 0.6667, 0.067], ["C", 0.0, 0.1667, 0.067], ["Si", 0.1667, 0.5, 0.1073], ["Si", 0.3333, 0.8333, 0.1073], ["Si", 0.1667, 1.0, 0.1073], ["Si", 0.3333, 0.3333, 0.1073], ["Si", 0.5, 0.6667, 0.1073], ["Si", 0.5, 0.1667, 0.1073], ["Si", 0.6667, 0.5, 0.1073], ["Si", 0.8333, 0.8333, 0.1073], ["Si", 0.6667, 1.0, 0.1073], ["Si", 0.8333, 0.3333, 0.1073], ["Si", 0.0, 0.6667, 0.1073], ["Si", 0.0, 0.1667, 0.1073], ["C", 0.1667, 0.6667, 0.1208], ["C", 0.3333, 0.0, 0.1208], ["C", 0.1667, 0.1667, 0.1208], ["C", 0.3333, 0.5, 0.1208], ["C", 0.5, 0.8333, 0.1208], ["C", 0.5, 0.3333, 0.1208], ["C", 0.6667, 0.6667, 0.1208], ["C", 0.8333, 0.0, 0.1208], ["C", 0.6667, 0.1667, 0.1208], ["C", 0.8333, 0.5, 0.1208], ["C", 0.0, 0.8333, 0.1208], ["C", 0.0, 0.3333, 0.1208], ["Si", 0.1667, 0.6667, 0.161], ["Si", 0.3333, 0.0, 0.161], ["Si", 0.1667, 0.1667, 0.161], ["Si", 0.3333, 0.5, 0.161], ["Si", 0.5, 0.8333, 0.161], ["Si", 0.5, 0.3333, 0.161], ["Si", 0.6667, 0.6667, 0.161], ["Si", 0.8333, 0.0, 0.161], ["Si", 0.6667, 0.1667, 0.161], ["Si", 0.8333, 0.5, 0.161], ["Si", 0.0, 0.8333, 0.161], ["Si", 0.0, 0.3333, 0.161], ["C", 1.0, 0.5, 0.1743], ["C", 0.1667, 0.8333, 0.1743], ["C", 0.0, 0.0, 0.1743], ["C", 0.1667, 0.3333, 0.1743], ["C", 0.3333, 0.6667, 0.1743], ["C", 0.3333, 0.1667, 0.1743], ["C", 0.5, 0.5, 0.1743], ["C", 0.6667, 0.8333, 0.1743], ["C", 0.5, 1.0, 0.1743], ["C", 0.6667, 0.3333, 0.1743], ["C", 0.8333, 0.6667, 0.1743], ["C", 0.8333, 0.1667, 0.1743], ["Si", 1.0, 0.5, 0.2147], ["Si", 0.1667, 0.8333, 0.2147], ["Si", 0.0, 0.0, 0.2147], ["Si", 0.1667, 0.3333, 0.2147], ["Si", 0.3333, 0.6667, 0.2147], ["Si", 0.3333, 0.1667, 0.2147], ["Si", 0.5, 0.5, 0.2147], ["Si", 0.6667, 0.8333, 0.2147], ["Si", 0.5, 1.0, 0.2147], ["Si", 0.6667, 0.3333, 0.2147], ["Si", 0.8333, 0.6667, 0.2147], ["Si", 0.8333, 0.1667, 0.2147], ["C", 0.1667, 0.6667, 0.2281], ["C", 0.3333, 0.0, 0.2281], ["C", 0.1667, 0.1667, 0.2281], ["C", 0.3333, 0.5, 0.2281], ["C", 0.5, 0.8333, 0.2281], ["C", 0.5, 0.3333, 0.2281], ["C", 0.6667, 0.6667, 0.2281], ["C", 0.8333, 0.0, 0.2281], ["C", 0.6667, 0.1667, 0.2281], ["C", 0.8333, 0.5, 0.2281], ["C", 0.0, 0.8333, 0.2281], ["C", 0.0, 0.3333, 0.2281], ["H", 0.1667, 0.6667, 0.2509], ["H", 0.3333, 0.0, 0.2509], ["H", 0.1667, 0.1667, 0.2509], ["H", 0.3333, 0.5, 0.2509], ["H", 0.5, 0.8333, 0.2509], ["H", 0.5, 0.3333, 0.2509], ["H", 0.6667, 0.6667, 0.2509], ["H", 0.8333, 0.0, 0.2509], ["H", 0.6667, 0.1667, 0.2509], ["H", 0.8333, 0.5, 0.2509], ["H", 0.0, 0.8333, 0.2509], ["H", 0.0, 0.3333, 0.2509], ["Ti", 0.1545, 0.793, 0.732], ["O", 0.2951, 0.149, 0.7721], ["O", 0.6484, 0.3302, 0.6205], ["O", 0.1807, 0.8271, 0.6211], ["Ti", 0.5586, 0.7195, 0.9384], ["O", 0.8647, 0.9214, 0.8152], ["O", 0.4776, 0.9725, 0.6198], ["Ti", 0.5765, 0.4517, 0.8252], ["O", 0.5152, 0.0232, 0.9658], ["O", 0.8446, 0.1797, 0.619], ["O", 0.1533, 0.2781, 0.8157], ["O", 0.2701, 0.8285, 0.9116], ["Ti", 0.2533, 0.4185, 0.8396], ["O", 0.6914, 0.6019, 0.707], ["Ba", 0.0276, 0.0851, 0.7709], ["O", 0.4644, 0.4651, 0.7928], ["Ba", 0.2787, 0.5203, 0.7651], ["O", 0.9526, 0.3175, 0.7532], ["O", 0.9656, 0.5939, 0.8806], ["O", 0.4441, 0.3912, 0.7353], ["Ba", 0.1454, 0.527, 0.9098], ["O", 0.731, 0.2568, 0.9243], ["O", 0.9982, 0.9995, 0.6189], ["Ti", 0.5724, 0.6647, 0.8796], ["O", 0.9696, 0.4807, 0.9627], ["O", 0.9713, 0.3208, 0.67], ["Ti", 0.7748, 0.5238, 0.8792], ["O", 0.5467, 0.7956, 0.8602], ["O", 0.5957, 0.3744, 0.6729], ["Ti", 0.0097, 0.3402, 0.6336], ["O", 0.8363, 0.1574, 0.9674], ["Ti", 0.3061, 0.657, 0.6961], ["O", 0.7843, 0.8058, 0.762], ["Ti", 0.7513, 0.2207, 0.7477], ["O", 0.0061, 0.1475, 0.7148], ["O", 0.6175, 0.2782, 0.759], ["Ti", 0.834, 0.8465, 0.6342], ["O", 0.4536, 0.6163, 0.6981], ["Ba", 0.4008, 0.3292, 0.9265], ["O", 0.1095, 0.781, 0.77], ["Ti", 0.4752, 0.3504, 0.6418], ["O", 0.1219, 0.1336, 0.916], ["Ti", 0.7217, 0.7752, 0.7975], ["O", 0.738, 0.6631, 0.8653], ["Ba", 0.0319, 0.8445, 0.9204], ["O", 0.673, 0.0364, 0.7545], ["O", 0.5117, 0.2733, 0.8111], ["Ti", 0.5085, 0.4684, 0.6999], ["O", 0.3475, 0.691, 0.9623], ["O", 0.7414, 0.6098, 0.8082], ["Ba", 0.8091, 0.5753, 0.7522], ["O", 0.854, 0.0879, 0.917], ["O", 0.1535, 0.3645, 0.8714], ["Ti", 0.3201, 0.791, 0.6415], ["O", 0.1455, 0.3171, 0.9628], ["O", 0.5437, 0.8948, 0.9249], ["O", 0.3126, 0.7508, 0.7304], ["O", 0.8629, 0.8626, 0.6705], ["Ti", 0.3626, 0.8597, 0.9436], ["Ba", 0.6947, 0.8531, 0.713], ["Ba", 0.9837, 0.0795, 0.8624], ["O", 0.3572, 0.3512, 0.6697], ["O", 0.1452, 0.972, 0.8607], ["O", 0.836, 0.6848, 0.6194], ["O", 0.4275, 0.5888, 0.908], ["O", 0.1721, 0.4704, 0.7128], ["O", 0.3452, 0.1813, 0.6208], ["Ba", 0.0505, 0.7625, 0.8285], ["O", 0.5103, 0.5433, 0.9635], ["Ba", 0.6362, 0.1388, 0.6604], ["Ba", 0.4171, 0.9821, 0.7716], ["O", 0.7065, 0.491, 0.9158], ["O", 0.4376, 0.8492, 0.6736], ["Ti", 0.7038, 0.086, 0.9366], ["O", 0.9889, 0.9945, 0.9656], ["O", 0.6931, 0.7569, 0.9122], ["O", 0.2637, 0.5904, 0.8256], ["O", 0.6516, 0.3779, 0.8565], ["Ba", 0.4086, 0.0896, 0.8594], ["Ba", 0.8833, 0.57, 0.667], ["O", 0.198, 0.844, 0.9649], ["O", 0.1634, 0.3322, 0.6187], ["Ti", 0.9934, 0.3048, 0.7116], ["Ti", 0.457, 0.3088, 0.7712], ["O", 0.6453, 0.3363, 0.9687], ["O", 0.8366, 0.6364, 0.9639], ["O", 0.7827, 0.244, 0.7097], ["O", 0.4558, 0.4866, 0.8521], ["O", 0.5392, 0.7752, 0.7979], ["O", 0.6721, 0.8435, 0.9672], ["O", 0.1862, 0.6426, 0.6659], ["O", 0.3734, 0.8945, 0.8251], ["Ti", 0.7878, 0.4432, 0.9455], ["Ti", 0.4317, 0.7656, 0.8284], ["O", 0.2209, 0.9683, 0.7179], ["O", 0.9946, 0.4917, 0.6186], ["O", 0.9983, 0.6571, 0.7148], ["O", 0.5102, 0.5032, 0.6187], ["Ti", 0.0124, 0.1436, 0.9424], ["Ba", 0.15, 0.0797, 0.6775], ["O", 0.3422, 0.6692, 0.6178], ["O", 0.676, 0.8454, 0.6187], ["O", 0.3271, 0.1648, 0.9654]]}, "structure_after_r2scan": {"lattice_angstrom": [[9.228, 5.328, 0.0], [-9.228, 5.328, 0.0], [0.0, 0.0, 46.914]], "sites_fractional": [["Si", 0.9996, 0.5021, 0.5831], ["Si", 0.1694, 0.8335, 0.586], ["Si", 0.0024, 0.0021, 0.5834], ["Si", 0.1691, 0.3339, 0.5837], ["Si", 0.3341, 0.6654, 0.5832], ["Si", 0.3364, 0.1692, 0.5857], ["Si", 0.5032, 0.502, 0.584], ["Si", 0.665, 0.8351, 0.5833], ["Si", 0.4954, 0.9954, 0.5854], ["Si", 0.6632, 0.3328, 0.5858], ["Si", 0.8337, 0.6687, 0.5839], ["Si", 0.8329, 0.1669, 0.5835], ["C", 0.1671, 0.6673, 0.5708], ["C", 0.3328, 0.0013, 0.5718], ["C", 0.1691, 0.1676, 0.5714], ["C", 0.3349, 0.4996, 0.5708], ["C", 0.4992, 0.8332, 0.5703], ["C", 0.5, 0.3339, 0.5707], ["C", 0.6678, 0.669, 0.5705], ["C", 0.8344, 0.0015, 0.5705], ["C", 0.6643, 0.1652, 0.5722], ["C", 0.8315, 0.5002, 0.5716], ["C", 0.0028, 0.8343, 0.5714], ["C", 0.0009, 0.3344, 0.5705], ["Si", 0.1667, 0.6671, 0.5306], ["Si", 0.3331, 0.0004, 0.5312], ["Si", 0.1675, 0.1667, 0.5307], ["Si", 0.3336, 0.4997, 0.5305], ["Si", 0.4999, 0.8335, 0.5304], ["Si", 0.4998, 0.333, 0.5307], ["Si", 0.6667, 0.6668, 0.5304], ["Si", 0.8333, 0.0002, 0.5303], ["Si", 0.6656, 0.1661, 0.5312], ["Si", 0.8325, 0.4999, 0.5308], ["Si", 0.001, 0.8334, 0.5308], ["Si", 0.0002, 0.3335, 0.5303], ["C", 0.1667, 0.5, 0.5172], ["C", 0.3333, 0.8333, 0.5172], ["C", 0.1667, 1.0, 0.5172], ["C", 0.3333, 0.3333, 0.5172], ["C", 0.5, 0.6667, 0.5172], ["C", 0.5, 0.1667, 0.5172], ["C", 0.6667, 0.5, 0.5172], ["C", 0.8333, 0.8333, 0.5172], ["C", 0.6667, 1.0, 0.5172], ["C", 0.8333, 0.3333, 0.5172], ["C", 0.0, 0.6667, 0.5172], ["C", 0.0, 0.1667, 0.5172], ["Si", 0.1667, 0.5, 0.4768], ["Si", 0.3333, 0.8333, 0.4768], ["Si", 0.1667, 1.0, 0.4768], ["Si", 0.3333, 0.3333, 0.4768], ["Si", 0.5, 0.6667, 0.4768], ["Si", 0.5, 0.1667, 0.4768], ["Si", 0.6667, 0.5, 0.4768], ["Si", 0.8333, 0.8333, 0.4768], ["Si", 0.6667, 1.0, 0.4768], ["Si", 0.8333, 0.3333, 0.4768], ["Si", 0.0, 0.6667, 0.4768], ["Si", 0.0, 0.1667, 0.4768], ["C", 0.1667, 0.6667, 0.4634], ["C", 0.3333, 0.0, 0.4634], ["C", 0.1667, 0.1667, 0.4634], ["C", 0.3333, 0.5, 0.4634], ["C", 0.5, 0.8333, 0.4634], ["C", 0.5, 0.3333, 0.4634], ["C", 0.6667, 0.6667, 0.4634], ["C", 0.8333, 0.0, 0.4634], ["C", 0.6667, 0.1667, 0.4634], ["C", 0.8333, 0.5, 0.4634], ["C", 0.0, 0.8333, 0.4634], ["C", 0.0, 0.3333, 0.4634], ["Si", 0.1667, 0.6667, 0.4231], ["Si", 0.3333, 0.0, 0.4231], ["Si", 0.1667, 0.1667, 0.4231], ["Si", 0.3333, 0.5, 0.4231], ["Si", 0.5, 0.8333, 0.4231], ["Si", 0.5, 0.3333, 0.4231], ["Si", 0.6667, 0.6667, 0.4231], ["Si", 0.8333, 0.0, 0.4231], ["Si", 0.6667, 0.1667, 0.4231], ["Si", 0.8333, 0.5, 0.4231], ["Si", 0.0, 0.8333, 0.4231], ["Si", 0.0, 0.3333, 0.4231], ["C", 1.0, 0.5, 0.4098], ["C", 0.1667, 0.8333, 0.4098], ["C", 0.0, 0.0, 0.4098], ["C", 0.1667, 0.3333, 0.4098], ["C", 0.3333, 0.6667, 0.4098], ["C", 0.3333, 0.1667, 0.4098], ["C", 0.5, 0.5, 0.4098], ["C", 0.6667, 0.8333, 0.4098], ["C", 0.5, 1.0, 0.4098], ["C", 0.6667, 0.3333, 0.4098], ["C", 0.8333, 0.6667, 0.4098], ["C", 0.8333, 0.1667, 0.4098], ["Si", 1.0, 0.5, 0.3695], ["Si", 0.1667, 0.8333, 0.3695], ["Si", 0.0, 0.0, 0.3695], ["Si", 0.1667, 0.3333, 0.3695], ["Si", 0.3333, 0.6667, 0.3695], ["Si", 0.3333, 0.1667, 0.3695], ["Si", 0.5, 0.5, 0.3695], ["Si", 0.6667, 0.8333, 0.3695], ["Si", 0.5, 1.0, 0.3695], ["Si", 0.6667, 0.3333, 0.3695], ["Si", 0.8333, 0.6667, 0.3695], ["Si", 0.8333, 0.1667, 0.3695], ["C", 0.1667, 0.6667, 0.356], ["C", 0.3333, 0.0, 0.356], ["C", 0.1667, 0.1667, 0.356], ["C", 0.3333, 0.5, 0.356], ["C", 0.5, 0.8333, 0.356], ["C", 0.5, 0.3333, 0.356], ["C", 0.6667, 0.6667, 0.356], ["C", 0.8333, 0.0, 0.356], ["C", 0.6667, 0.1667, 0.356], ["C", 0.8333, 0.5, 0.356], ["C", 0.0, 0.8333, 0.356], ["C", 0.0, 0.3333, 0.356], ["H", 0.1667, 0.6667, 0.3332], ["H", 0.3333, 0.0, 0.3332], ["H", 0.1667, 0.1667, 0.3332], ["H", 0.3333, 0.5, 0.3332], ["H", 0.5, 0.8333, 0.3332], ["H", 0.5, 0.3333, 0.3332], ["H", 0.6667, 0.6667, 0.3332], ["H", 0.8333, 0.0, 0.3332], ["H", 0.6667, 0.1667, 0.3332], ["H", 0.8333, 0.5, 0.3332], ["H", 0.0, 0.8333, 0.3332], ["H", 0.0, 0.3333, 0.3332], ["Si", 0.9943, 0.4944, 0.9984], ["Si", 0.1714, 0.8348, 0.9996], ["Si", 0.9981, 0.9965, 0.0007], ["Si", 0.1627, 0.3288, 0.9983], ["Si", 0.3335, 0.6676, 0.9986], ["Si", 0.3303, 0.1643, 0.9992], ["Si", 0.502, 0.5073, 0.998], ["Si", 0.6688, 0.8342, 0.0009], ["Si", 0.5016, 0.0039, 0.0009], ["Si", 0.6599, 0.3318, 0.0033], ["Si", 0.8332, 0.6601, 0.9986], ["Si", 0.8328, 0.1643, 0.0018], ["C", 0.1643, 0.663, 0.0117], ["C", 0.3343, 0.0004, 0.0139], ["C", 0.1639, 0.1651, 0.0131], ["C", 0.3309, 0.4992, 0.0112], ["C", 0.4993, 0.8333, 0.013], ["C", 0.4949, 0.336, 0.0134], ["C", 0.6695, 0.6671, 0.0128], ["C", 0.8334, 0.9987, 0.0145], ["C", 0.667, 0.1671, 0.0142], ["C", 0.8322, 0.4968, 0.014], ["C", 0.0005, 0.8299, 0.0121], ["C", 0.0, 0.3329, 0.0128], ["Si", 0.1661, 0.6655, 0.0529], ["Si", 0.3334, 0.0, 0.0537], ["Si", 0.1662, 0.1666, 0.0533], ["Si", 0.3326, 0.4995, 0.0527], ["Si", 0.4993, 0.8329, 0.0535], ["Si", 0.4984, 0.3344, 0.0535], ["Si", 0.6673, 0.6662, 0.0533], ["Si", 0.8335, 0.9996, 0.0541], ["Si", 0.6666, 0.1664, 0.0543], ["Si", 0.8336, 0.4999, 0.0539], ["Si", 0.0, 0.8325, 0.0531], ["Si", 0.0004, 0.3336, 0.0534], ["C", 0.1667, 0.5, 0.067], ["C", 0.3333, 0.8333, 0.067], ["C", 0.1667, 1.0, 0.067], ["C", 0.3333, 0.3333, 0.067], ["C", 0.5, 0.6667, 0.067], ["C", 0.5, 0.1667, 0.067], ["C", 0.6667, 0.5, 0.067], ["C", 0.8333, 0.8333, 0.067], ["C", 0.6667, 1.0, 0.067], ["C", 0.8333, 0.3333, 0.067], ["C", 0.0, 0.6667, 0.067], ["C", 0.0, 0.1667, 0.067], ["Si", 0.1667, 0.5, 0.1073], ["Si", 0.3333, 0.8333, 0.1073], ["Si", 0.1667, 1.0, 0.1073], ["Si", 0.3333, 0.3333, 0.1073], ["Si", 0.5, 0.6667, 0.1073], ["Si", 0.5, 0.1667, 0.1073], ["Si", 0.6667, 0.5, 0.1073], ["Si", 0.8333, 0.8333, 0.1073], ["Si", 0.6667, 1.0, 0.1073], ["Si", 0.8333, 0.3333, 0.1073], ["Si", 0.0, 0.6667, 0.1073], ["Si", 0.0, 0.1667, 0.1073], ["C", 0.1667, 0.6667, 0.1208], ["C", 0.3333, 0.0, 0.1208], ["C", 0.1667, 0.1667, 0.1208], ["C", 0.3333, 0.5, 0.1208], ["C", 0.5, 0.8333, 0.1208], ["C", 0.5, 0.3333, 0.1208], ["C", 0.6667, 0.6667, 0.1208], ["C", 0.8333, 0.0, 0.1208], ["C", 0.6667, 0.1667, 0.1208], ["C", 0.8333, 0.5, 0.1208], ["C", 0.0, 0.8333, 0.1208], ["C", 0.0, 0.3333, 0.1208], ["Si", 0.1667, 0.6667, 0.161], ["Si", 0.3333, 0.0, 0.161], ["Si", 0.1667, 0.1667, 0.161], ["Si", 0.3333, 0.5, 0.161], ["Si", 0.5, 0.8333, 0.161], ["Si", 0.5, 0.3333, 0.161], ["Si", 0.6667, 0.6667, 0.161], ["Si", 0.8333, 0.0, 0.161], ["Si", 0.6667, 0.1667, 0.161], ["Si", 0.8333, 0.5, 0.161], ["Si", 0.0, 0.8333, 0.161], ["Si", 0.0, 0.3333, 0.161], ["C", 1.0, 0.5, 0.1743], ["C", 0.1667, 0.8333, 0.1743], ["C", 0.0, 0.0, 0.1743], ["C", 0.1667, 0.3333, 0.1743], ["C", 0.3333, 0.6667, 0.1743], ["C", 0.3333, 0.1667, 0.1743], ["C", 0.5, 0.5, 0.1743], ["C", 0.6667, 0.8333, 0.1743], ["C", 0.5, 1.0, 0.1743], ["C", 0.6667, 0.3333, 0.1743], ["C", 0.8333, 0.6667, 0.1743], ["C", 0.8333, 0.1667, 0.1743], ["Si", 1.0, 0.5, 0.2147], ["Si", 0.1667, 0.8333, 0.2147], ["Si", 0.0, 0.0, 0.2147], ["Si", 0.1667, 0.3333, 0.2147], ["Si", 0.3333, 0.6667, 0.2147], ["Si", 0.3333, 0.1667, 0.2147], ["Si", 0.5, 0.5, 0.2147], ["Si", 0.6667, 0.8333, 0.2147], ["Si", 0.5, 1.0, 0.2147], ["Si", 0.6667, 0.3333, 0.2147], ["Si", 0.8333, 0.6667, 0.2147], ["Si", 0.8333, 0.1667, 0.2147], ["C", 0.1667, 0.6667, 0.2281], ["C", 0.3333, 0.0, 0.2281], ["C", 0.1667, 0.1667, 0.2281], ["C", 0.3333, 0.5, 0.2281], ["C", 0.5, 0.8333, 0.2281], ["C", 0.5, 0.3333, 0.2281], ["C", 0.6667, 0.6667, 0.2281], ["C", 0.8333, 0.0, 0.2281], ["C", 0.6667, 0.1667, 0.2281], ["C", 0.8333, 0.5, 0.2281], ["C", 0.0, 0.8333, 0.2281], ["C", 0.0, 0.3333, 0.2281], ["H", 0.1667, 0.6667, 0.2509], ["H", 0.3333, 0.0, 0.2509], ["H", 0.1667, 0.1667, 0.2509], ["H", 0.3333, 0.5, 0.2509], ["H", 0.5, 0.8333, 0.2509], ["H", 0.5, 0.3333, 0.2509], ["H", 0.6667, 0.6667, 0.2509], ["H", 0.8333, 0.0, 0.2509], ["H", 0.6667, 0.1667, 0.2509], ["H", 0.8333, 0.5, 0.2509], ["H", 0.0, 0.8333, 0.2509], ["H", 0.0, 0.3333, 0.2509], ["Ti", 0.1272, 0.7762, 0.7323], ["O", 0.3079, 0.1132, 0.7717], ["O", 0.6492, 0.3317, 0.6204], ["O", 0.1808, 0.8261, 0.621], ["Ti", 0.5583, 0.7138, 0.9374], ["O", 0.8653, 0.8901, 0.8144], ["O", 0.4764, 0.9712, 0.6199], ["Ti", 0.5678, 0.4208, 0.8255], ["O", 0.5123, 0.0154, 0.9655], ["O", 0.8448, 0.1797, 0.619], ["O", 0.144, 0.2162, 0.8196], ["O", 0.2685, 0.8245, 0.9112], ["Ti", 0.2465, 0.3789, 0.8378], ["O", 0.6936, 0.5993, 0.7046], ["Ba", 0.0404, 0.027, 0.7668], ["O", 0.4299, 0.4068, 0.7969], ["Ba", 0.3023, 0.5051, 0.761], ["O", 0.9401, 0.322, 0.7499], ["O", 0.9472, 0.5444, 0.8791], ["O", 0.4614, 0.3895, 0.7374], ["Ba", 0.1413, 0.5085, 0.9091], ["O", 0.7287, 0.249, 0.9238], ["O", 0.9955, 0.9976, 0.6188], ["Ti", 0.5639, 0.6342, 0.8791], ["O", 0.9699, 0.4776, 0.9628], ["O", 0.9639, 0.3259, 0.6702], ["Ti", 0.7567, 0.4786, 0.8796], ["O", 0.534, 0.7595, 0.8585], ["O", 0.5956, 0.3644, 0.6736], ["Ti", 0.0077, 0.3414, 0.6338], ["O", 0.835, 0.1541, 0.9669], ["Ti", 0.3069, 0.6649, 0.697], ["O", 0.7693, 0.7763, 0.761], ["Ti", 0.7454, 0.187, 0.7456], ["O", 0.0433, 0.1686, 0.716], ["O", 0.6054, 0.2379, 0.7528], ["Ti", 0.8314, 0.8448, 0.6342], ["O", 0.4491, 0.612, 0.7046], ["Ba", 0.4025, 0.3203, 0.927], ["O", 0.0777, 0.7763, 0.7694], ["Ti", 0.4824, 0.3519, 0.6417], ["O", 0.1212, 0.1287, 0.9159], ["Ti", 0.7125, 0.7564, 0.7966], ["O", 0.7268, 0.6203, 0.8646], ["Ba", 0.0179, 0.8306, 0.9212], ["O", 0.6853, 0.0142, 0.7595], ["O", 0.5586, 0.2712, 0.8056], ["Ti", 0.5101, 0.4657, 0.7007], ["O", 0.3456, 0.6852, 0.9622], ["O", 0.7178, 0.5852, 0.8072], ["Ba", 0.7899, 0.5419, 0.7523], ["O", 0.8528, 0.0801, 0.9169], ["O", 0.1464, 0.3489, 0.8695], ["Ti", 0.3223, 0.7925, 0.6412], ["O", 0.1452, 0.3131, 0.9627], ["O", 0.5404, 0.8862, 0.924], ["O", 0.3039, 0.7618, 0.73], ["O", 0.864, 0.8668, 0.6704], ["Ti", 0.3589, 0.8522, 0.9441], ["Ba", 0.6969, 0.8535, 0.7129], ["Ba", 0.9719, 0.0621, 0.8625], ["O", 0.3662, 0.3609, 0.6699], ["O", 0.1152, 0.9259, 0.866], ["O", 0.8359, 0.685, 0.6193], ["O", 0.4241, 0.5735, 0.9081], ["O", 0.169, 0.4765, 0.7117], ["O", 0.3457, 0.1839, 0.6211], ["Ba", 0.0129, 0.7332, 0.8299], ["O", 0.5095, 0.5383, 0.9631], ["Ba", 0.6424, 0.1386, 0.6598], ["Ba", 0.4256, 0.9513, 0.7748], ["O", 0.703, 0.483, 0.9164], ["O", 0.4444, 0.8425, 0.6736], ["Ti", 0.7025, 0.0788, 0.9362], ["O", 0.9881, 0.9896, 0.9655], ["O", 0.6891, 0.7446, 0.9102], ["O", 0.2553, 0.5444, 0.8199], ["O", 0.616, 0.3304, 0.8588], ["Ba", 0.3755, 0.0222, 0.8672], ["Ba", 0.8898, 0.5775, 0.667], ["O", 0.1965, 0.8382, 0.9648], ["O", 0.1605, 0.3311, 0.619], ["Ti", 0.9969, 0.3029, 0.7117], ["Ti", 0.4616, 0.2799, 0.7713], ["O", 0.6436, 0.3308, 0.9684], ["O", 0.8348, 0.6316, 0.9641], ["O", 0.773, 0.1659, 0.7083], ["O", 0.4439, 0.4554, 0.8536], ["O", 0.525, 0.751, 0.7965], ["O", 0.672, 0.8387, 0.9661], ["O", 0.186, 0.6564, 0.6671], ["O", 0.347, 0.8465, 0.827], ["Ti", 0.7888, 0.4411, 0.9461], ["Ti", 0.4114, 0.7215, 0.8276], ["O", 0.1393, 0.9311, 0.7159], ["O", 0.9943, 0.4923, 0.6186], ["O", 0.9843, 0.6158, 0.7173], ["O", 0.5129, 0.5039, 0.6188], ["Ti", 0.0126, 0.1391, 0.9424], ["Ba", 0.1477, 0.0876, 0.6736], ["O", 0.3367, 0.6658, 0.6181], ["O", 0.6746, 0.8444, 0.6185], ["O", 0.3242, 0.1567, 0.9655]]}, "definitions": "The barrier for holes is the channel's valence edge less the insulator's, and that for electrons is the insulator's conduction edge less the channel's. By our own rule, the glass's valence edge passes over one filled level for every 20 anions, which in oxides usually puts it 0.2 to 0.7 eV under the highest, and with nitrogen can put it further. Its conduction edge passes over up to as many empty levels that are spread over fewer than ten atoms.", "run_times": ["r²SCAN and HSE06 on the channel's crystal (8 atoms): 8 s on 16 vCPUs (Intel Xeon).", "melt, quench and vibrations of the glass with PET-MAD, 6 runs (99 atoms): 2,505 to 2,643 s each on 4 vCPUs (AMD EPYC).", "r²SCAN relaxation of the glass in the DFT code, 6 runs (99 atoms): 275 to 1,051 s each on 16 vCPUs (Intel Xeon).", "levels of the glass in the DFT code, once with HSE06 and twice with dielectric-dependent PBE0, 6 runs (99 atoms): 404 to 877 s each on 16 vCPUs (Intel Xeon).", "melt and quench of the insulator on the channel with PET-MAD, 10 runs (271 atoms): 1,144 to 1,421 s each on 16 vCPUs (AMD EPYC).", "r²SCAN relaxation of the stack in the DFT code, 10 runs (367 atoms): 264 to 917 s each on 16 vCPUs (Intel Xeon)."]}